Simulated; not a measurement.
{"formula": "Cu2InTe2S", "space_group": "Cc", "property": "plasma frequency and Fermi velocity", "method": {"name": "r²SCAN+rVV10", "program": "The DFT code and BoltzTraP2 26.3.1", "known_error": "In our tests on 28 metals, its plasma frequencies missed the measured ones by 13% in the median and were mostly too high, most of all in the magnets Fe and FeSn, at 1.7 and 2.6 times the measured."}, "notes": ["BoltzTraP2 interpolated the bands from 595 irreducible k-points. The sums over the Fermi surface are at 300 K, without spin–orbit coupling. The plasma frequency is Drude's, unscreened. All electrons are taken to have one mean free path λ, which isn't calculated. Correlations that make electrons heavier are left out."], "structure": {"cell": {"a": 7.157, "b": 12.413, "c": 7.079, "beta": 109.24}, "sites": [["Cu", "4a", 0, 0.0981, 0], ["Cu", "4a", 0.0495, 0.2449, 0.4636], ["In", "4a", 0.0194, 0.4012, 0.0127], ["Te", "4a", 0.3799, 0.1015, 0.095], ["Te", "4a", 0.4273, 0.4162, 0.1232], ["S", "4a", 0.3837, 0.2616, 0.6258]], "relaxed_in": "r²SCAN+rVV10", "starting_structure": "a calculated one from the Open Quantum Materials Database"}, "values": {"plasma_frequency_eV": 2.61, "rms_fermi_velocity_1e5_m_per_s": 3.65, "resistivity_times_mean_free_path_1e-16_ohm_m2": 28.6, "lowest_plasma_frequency_eV": 2.38, "highest_plasma_frequency_eV": 2.96, "resistivity_times_mean_free_path_along_best_axis_1e-16_ohm_m2": 22.1, "resistivity_times_mean_free_path_along_worst_axis_1e-16_ohm_m2": 33.8}, "ground_state": {"method": "r²SCAN+rVV10", "program": "dft", "energy_above_hull_meV_per_atom": 34, "magnetic_order": "none"}, "notes_on_the_results": {"notes": ["The plasma frequency is 2.96 eV at 7° from c, 2.47 at 7° from the normal to the bc plane and 2.38 along b, with a root mean square of 2.61. On their own k-mesh, these sums have 0.49 states per eV and atom at the Fermi level.", "The resistivity times λ is 22.1 × 10⁻¹⁶ Ω m² at 11° from c, 33.3 at 11° from the normal to the bc plane and 33.8 along b, with a harmonic mean of 28.6."]}, "run_times": {"this_property": ["r²SCAN+rVV10 single point with band energies, 5 runs (12 atoms, 180 k-points): from 36 s (bands at 88 k-points) to 1.9 min (bands at 595 k-points) on 16 vCPUs (AMD EPYC), summing to 4.9 min.", "BoltzTraP2, band interpolation and Boltzmann transport, 3 runs (12 atoms, 5 bands): from 3 s (88 irreducible k-points) to 3 s (595 irreducible k-points) on 4 vCPUs (AMD EPYC), summing to 9 s.", "Together these used 78 vCPU-minutes."]}}